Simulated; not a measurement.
{"property": "capture of carriers at a defect's level", "host": "monoclinic HfO₂", "formula": "HfO2", "space_group": "P2_1/c", "defect": "La on a site of Hf next to S on a site of O", "symbol": "La_Hf–S_O", "level": "(+1/0)", "lies_on": "site 2 of O's 2 kinds (3 Hf at a mean 2.08 Å in the crystal)", "series": ["Capture at the levels of La_Hf–S_O in monoclinic HfO₂", "Capture at the (+1/0) level of La_Hf in monoclinic HfO₂, alone and with a neighbouring defect", "Capture at the (+1/0) level of S_O in monoclinic HfO₂, alone and with a neighbouring defect"], "method": "Every value is calculated by DFT, and not measured, in our plane-wave PAW DFT code. Each is under its method's name: the screened hybrid HSE06; DD-r²SCAN, which is r²SCAN with a share of 1/ε∞ = 0.22 of unscreened exact exchange; the middle-range hybrid HISS; or plain r²SCAN, whose gap is too narrow. The cell has 144 sites, on r²SCAN's lattice, with one mean-value k-point and smooth cutoffs centred on 510 eV (HSE06 and HISS) and 540 eV (DD-r²SCAN and r²SCAN). Each charge's start came from a search of many sites, shapes and spins in r²SCAN and HSE06, on an earlier build. HSE06 relaxed those starts. To find two states that a downhill path joins, one charge's structure is then given the other charge and relaxed. Each method relaxed both states at those spins, and followed each along the line through the minima, with closed shells kept unpolarised. Lower electronic states were searched for at both minima's structures, and not at the other points. The points take a looser SCF tolerance than the default, which moved a test's energy by under 0.2 meV. Where the carrier leaves its orbital on the defect, the difference of the two curves is extended as a straight line. Levels have Kumagai and Oba's correction (Phys. Rev. B 89, 195205), and count from that method's own band edges. The ions beyond the cell are added, as a second vibration that a point charge displaces, to the relaxation energies, Huang–Rhys factors, light, barriers and cross-sections. Cross-sections follow Alkauskas, Yan and Van de Walle (Phys. Rev. B 90, 075202), on each method's anharmonic curves. All take HSE06's electron–phonon coupling with the bands within 26 meV of the edge, uncorrected for the cell's charge, and a point charge's Sommerfeld factor at HSE06's harmonic mean mass. That analysis is by our own code. There is no spin–orbit coupling, dispersion term, vibrational entropy or narrowing of the gap by vibrations.", "lab_check": {"result": "This kind missed most of the marks that were set before it was compared with measurements. Only its levels passed. The figures are HSE06's, mostly for Si, Ge and GaN, and no gate oxide or silicon nitride was checked.", "levels": "Passed in HSE06 and DD-r²SCAN, and missed in the other two. 55 of 57 were found, and missed by 0.13 eV on average (10% of the gap), and by up to 0.67. DD-r²SCAN's missed by 0.13, HISS's by 0.18 and r²SCAN's by 0.28. Differences within a host missed by 0.14 eV, which is 90% of their mean size, though those over 0.2 eV had the right sign in 93% of pairs. The only three in oxides (Ga₂O₃ and ZnO) were all about 0.4 eV too shallow (34 to 71% of their depth). HSE06's gaps of GaN and AlN are 8% too narrow, and the other hybrids' 5 to 16% too wide. Oxides' gaps may be further off.", "relaxation_energies": "Missed. 20 were too large by 0.17 eV on average (53% of the measured mean), as an offset and not a factor, and the other hybrids' were larger still. In GaN about 0.07 eV of that comes from how the measured ones are defined. Changes within a host were good to 28%, and those over 0.1 eV had the right sign in 96% of pairs. Ten phonon energies were 37% too low, largely as they leave out the ions beyond the cell.", "light": "Missed. All 16 energies were too low, by 0.45 eV on average (17%; DD-r²SCAN's missed by 12% and HISS's by 11%) and by up to 1.3 in ZnO, though changes over 0.2 eV within a host all had the right sign. Ten widths in GaN were within 11% on average, but their order was unreliable.", "cross_sections": "Missed badly. 30 of 44 got a value. The 16 that release under three times their relaxation energy were off by a median factor of 10, and by up to 10⁵. The other 14 were off by a median factor of about 6,000, and by up to 10¹⁰ or more, nearly all too low, as were all 7 at attractive centres.", "barriers": "Missed. The cross-sections' own had a value for only 11, which missed by 0.02 eV on average, or as much as their size. Of the 16 classical barriers on the curves, 8 were under 0.1 eV, and the rest were 0.12 to 2.3 eV. So a high barrier or a small cross-section here doesn't show that the real capture is slow."}, "known_error": "A random sample, of 69 levels of 25 defects, was repeated in HSE06 in a cell about twice as large, at one k-point. In gaps over 2 eV the levels moved by 0.3% of the gap on average, the relaxation energies by 1.5% of their mean and the barriers by 5% of theirs. In narrower gaps those were 1.3%, 7% and 27%, the last mostly in a few cases. Cross-sections typically moved under twofold, but at worst by over 10⁵ (in Ge). By the later, fuller set of those repeats, about one in nine distances between the minima, and one in seven Huang–Rhys factors, moved by 10% or more. Searching 26 crossings in all coordinates changed their barriers by about 20% of their mean, and lowered 5 by over 0.1 eV. In a small cell, VASP's HSE06 repeated 172 sums of the two relaxation energies to 0.3% of their mean in the wider gaps, and to 0.5% in the narrower. In one more it ended in another electronic state, and was 55% higher. A barrier that rests on an extended curve is rough. Searching 61 defects again, with three times the random moves, found a lower state at 7 of their 183 stable charges (4%).", "definitions": "Q is the mass-weighted distance along the straight line from the higher charge's minimum (x = 0) to the lower's (x = 1). A charge's relaxation energy is its energy at the other's structure above its own minimum. Its phonon energy is from the cell's curvature along Q about that minimum, and its Huang–Rhys factor counts the phonons in its relaxation. A barrier on the curves is the least classical energy at which the two states meet, with the carrier at its band's edge. Tunnelling or a crossing off the line can make a real activation energy far lower, and a repulsive centre's field adds to it. Marcus's is (released − λ)²/4λ, for the mean relaxation energy λ, where the two are within twofold. A capture is inverted if it releases more than the final charge's relaxation energy. Light's energies are vertical ones, between the level and that band's edge. They're given where they lie in the gap and both charges keep the carrier on the defect, and don't show that it glows. A width is at half height, for a Gaussian. It takes one vibration along the line for all those in the cell, and so is narrower than they would give wherever soft and stiff ones both take part. A cross-section is for direct capture by many phonons alone, into one final structure, and is the coefficient over √(3kT/m), with the density-of-states mass. It leaves out capture through excited or hydrogen-like states, other vibrations, Auger capture and light, so a real one can be far larger. The carrier is taken to be in its band, though many oxides trap holes by themselves. A host's atom between the sites, with an empty site beside it, has sometimes just swung aside by about 1 Å, with its bonds whole. A small v is a vacancy.", "notes_with_values_in_HSE06_unless_they_name_another_method": ["In this host HSE06 traps a hole with no defect, about 0.11 eV from its band's edge. So a defect binds one only by as much as its level is deeper than that.", "Some of these results are doubtful; see the notes after them."], "band_gap_eV": {"HSE06": 5.72, "DD-r²SCAN": 6.58, "HISS": 6.58, "r²SCAN": 4.59}, "level_above_valence_band_eV": {"HSE06": 2.67, "DD-r²SCAN": 3.01, "HISS": 3.27, "r²SCAN": 1.74}, "distance_between_the_minima_u½Å": {"HSE06": 3.88, "DD-r²SCAN": 3.85, "HISS": 3.81, "r²SCAN": 4.11}, "longest_move_of_an_atom_Å": {"HSE06": 0.44, "DD-r²SCAN": 0.44, "HISS": 0.44, "r²SCAN": 0.46}, "part_of_each_relaxation_energy_from_ions_beyond_the_cell_eV": 0.28, "states": [{"charge": 1, "net_spin_μB": 0, "structure_in_HSE06": "One La lies on a 7-fold site of Hf, with 6 O at 2.23 to 2.42 Å and 1 S at 3.24 Å. One S lies between the sites, with 1 O at 1.69 Å and 3 Hf at 2.51 to 2.63 Å. A 3-fold site of O is empty, 2.19 Å from the La and 1.31 Å from the S. Those two atoms are 3.24 Å apart.", "relaxation_energy_eV": {"HSE06": 2.26, "DD-r²SCAN": 2.36, "HISS": 2.61, "r²SCAN": 1.84}, "phonon_energy_meV": {"HSE06": 51, "DD-r²SCAN": 53, "HISS": 56, "r²SCAN": 47}, "Huang_Rhys_factor": {"HSE06": 42.0, "DD-r²SCAN": 43.0, "HISS": 45.0, "r²SCAN": 37.0}}, {"charge": 0, "net_spin_μB": 1, "structure_in_HSE06": "One La lies on a 7-fold site of Hf, with 6 O at 2.23 to 2.44 Å and 1 S at 2.94 Å. One S lies between the sites, with 7 O at 2.32 to 2.96 Å, 3 Hf at 2.45 to 2.74 Å and 1 La at 2.94 Å. A 3-fold site of O is empty, 2.19 Å from the La and 1.06 Å from the S. Those two atoms are 2.94 Å apart.", "relaxation_energy_eV": {"HSE06": 2.26, "DD-r²SCAN": 2.35, "HISS": 2.39, "r²SCAN": 2.23}, "phonon_energy_meV": {"HSE06": 30, "DD-r²SCAN": 30, "HISS": 31, "r²SCAN": 27}, "Huang_Rhys_factor": {"HSE06": 70.0, "DD-r²SCAN": 71.0, "HISS": 71.0, "r²SCAN": 75.0}}], "electron_capture": {"reaction": "La_Hf–S_O(+1) + e⁻ → La_Hf–S_O(0)", "centre": "attractive", "energy_released_eV": {"HSE06": 3.05, "DD-r²SCAN": 3.57, "HISS": 3.31, "r²SCAN": 2.84}, "barrier_rests_on_an_extended_curve_in": "HSE06, DD-r²SCAN, HISS and r²SCAN", "barrier_on_the_curves_eV": {"DD-r²SCAN": "0.3 to 0.5, by where the extension begins", "HISS": "0.1 to 0.3, by where the extension begins", "r²SCAN": 0.09}, "Marcus's_barrier_eV": {"HSE06": 0.07, "DD-r²SCAN": 0.16, "HISS": 0.07, "r²SCAN": 0.08}, "emitted_light_eV": {"HSE06": 0.79, "DD-r²SCAN": 1.22, "HISS": 0.92, "r²SCAN": 0.62}, "its_width_at_0_K_eV": {"HSE06": 0.6, "DD-r²SCAN": 0.62, "HISS": 0.62}, "absorbed_light_that_frees_the_carrier_eV": {"HSE06": 5.31, "DD-r²SCAN": 5.93, "HISS": 5.91}, "doubts_on_the_cross_section": "An attractive centre often captures much faster through its hydrogen-like states.", "direct_multiphonon_cross_section_at_300_K_cm²": {"HSE06": 2.7e-16, "r²SCAN": 1.1e-15}, "in_HSE06": {"coupling_eV_per_u½Å": 0.0046, "coupling_taken_at": "La_Hf–S_O(0)", "Sommerfeld_factor_at_300_K": 10.0, "coefficient_at_300_K_cm³_per_s": 2.6e-09, "cross_section_cm²": {"150 K": 3.6e-16, "450 K": 3e-16}, "its_activation_energy_near_300_K_eV": 0.0}}, "hole_capture": {"reaction": "La_Hf–S_O(0) + h⁺ → La_Hf–S_O(+1)", "centre": "neutral", "energy_released_eV": {"HSE06": 2.67, "DD-r²SCAN": 3.01, "HISS": 3.27, "r²SCAN": 1.74}, "barrier_on_the_curves_eV": {"HSE06": 0.04, "HISS": 0.08, "r²SCAN": 0.0}, "Marcus's_barrier_eV": {"HSE06": 0.02, "DD-r²SCAN": 0.05, "HISS": 0.06, "r²SCAN": 0.01}, "emitted_light_eV": {"HSE06": 0.41, "DD-r²SCAN": 0.65, "HISS": 0.66}, "absorbed_light_that_frees_the_carrier_eV": {"HSE06": 4.93, "DD-r²SCAN": 5.36, "HISS": 5.66, "r²SCAN": 3.97}, "doubts_on_the_cross_section": "With the coupling at La_Hf–S_O(0) instead, HSE06 gives 2e-17 cm².", "direct_multiphonon_cross_section_at_300_K_cm²": {"HSE06": 1.4e-15, "DD-r²SCAN": 2.9e-16, "HISS": 4.1e-16, "r²SCAN": 4.4e-15}, "its_range_among_the_hybrids_in_decades": 0.7, "in_HSE06": {"coupling_eV_per_u½Å": 0.0083, "coupling_taken_at": "La_Hf–S_O(+1)", "Sommerfeld_factor_at_300_K": 1.0, "coefficient_at_300_K_cm³_per_s": 9.4e-09, "cross_section_cm²": {"150 K": 1.5e-15, "450 K": 1.4e-15}, "its_activation_energy_near_300_K_eV": 0.0}}, "agreement_between_methods": {"the_level_lies": {"in the gap's lower half": "HSE06, DD-r²SCAN, HISS and r²SCAN"}, "the_lower_barrier_on_the_curves_is": {"the hole's": "HSE06 and r²SCAN"}, "the_electron's_capture_is": {"inverted": "HSE06, DD-r²SCAN, HISS and r²SCAN"}, "the_hole's_capture_is": {"inverted": "HSE06, DD-r²SCAN and HISS", "not inverted": "r²SCAN"}, "range_of_λ_among_the_hybrids_as_percent_of_its_mean": 10}, "atoms_in_HSE06": {"orbital_that_takes_the_carrier": "By Löwdin's projections at x = 0.5 and one k-point, which can make like atoms differ, it has 45% on S1 (mostly p) and 26% on O1 (mostly p), and 1% on the half of the atoms that is furthest from the defect.", "bonds_and_near_distances_that_change_most_Å_from_+1_to_0": ["O1–S1 1.691 → 2.324", "La1–S1 3.237 → 2.937", "Hf3–O1 2.248 → 2.105", "Hf5–S1 3.434 → 3.300", "Hf4–S1 3.298 → 3.430", "Hf3–S1 2.625 → 2.740"], "columns": "atom | place at x = 0, in Å from the defect's middle | move to x = 1, in Å | moments at x = 0 and 1, in μB | Bader charges likewise", "nearest_atoms": ["La1 | -0.40 -0.36 -1.71 | 0.01 0.01 0.00 | 0.00 0.04 | 2.17 2.15", "S1 | 0.11 -0.02 1.47 | -0.05 -0.03 -0.29 | 0.00 0.48 | -0.11 -0.78", "O1 | -0.03 1.16 2.68 | -0.21 0.26 0.27 | 0.00 0.28 | -1.25 -1.22", "O2 | 0.73 1.45 -2.35 | 0.01 -0.01 -0.02 | 0.00 0.00 | -1.35 -1.35", "O3 | 1.57 -1.33 -1.25 | 0.00 -0.02 -0.03 | 0.00 0.01 | -1.36 -1.36", "O4 | -1.23 -1.86 -3.20 | 0.00 -0.01 -0.01 | 0.00 0.00 | -1.39 -1.39", "Hf1 | -1.09 2.13 0.93 | 0.00 -0.02 0.06 | 0.00 0.03 | 2.67 2.67", "O5 | -1.64 -1.92 -0.37 | -0.01 -0.03 -0.03 | 0.00 0.02 | -1.40 -1.39", "Hf2 | 2.36 -0.81 0.56 | -0.03 -0.02 0.00 | 0.00 0.02 | 2.67 2.67", "O6 | -2.06 0.99 -0.57 | -0.03 0.01 -0.01 | 0.00 0.00 | -1.41 -1.40", "O7 | -1.65 0.84 -3.40 | 0.00 0.00 -0.01 | 0.00 0.00 | -1.40 -1.40", "O8 | 0.94 -2.33 1.13 | 0.06 -0.08 0.01 | 0.00 0.04 | -1.34 -1.34", "Hf3 | -1.40 -0.37 3.59 | 0.08 0.08 -0.06 | 0.00 0.00 | 2.74 2.75", "O9 | 0.83 2.90 1.14 | -0.02 0.01 0.02 | 0.00 0.00 | -1.37 -1.37", "Hf4 | 1.69 2.38 3.10 | -0.10 -0.04 0.01 | 0.00 0.01 | 2.76 2.77", "Hf5 | -3.12 -0.70 0.55 | 0.01 0.01 -0.01 | 0.00 0.00 | 2.78 2.77"]}, "curves_in_HSE06": {"columns": "x | Q in u½Å | the cell's energy in eV above its own minimum, of La_Hf–S_O(+1) | of La_Hf–S_O(0). Brackets mark a point that the curve leaves out, as one charge's electrons are changing their state there or before it, and a dash one that wasn't obtained.", "points": ["-0.56 | -2.19 | 2.663 | –", "-0.45 | -1.73 | 1.451 | –", "-0.32 | -1.23 | 0.634 | (3.471)", "-0.21 | -0.81 | 0.242 | (2.879)", "0.00 | 0.00 | 0.000 | 1.977", "0.25 | 0.97 | 0.228 | 1.096", "0.50 | 1.94 | 0.736 | 0.463", "0.75 | 2.91 | 1.352 | 0.108", "1.00 | 3.88 | 1.980 | 0.000", "1.28 | 4.96 | 2.641 | 0.114", "1.65 | 6.40 | 3.462 | 0.567", "2.05 | 7.95 | (4.388) | 1.413", "2.43 | 9.41 | – | 2.632"]}, "host_crystal": {"primitive_cell_Å": ["5.1136 0.0000 -0.0068", "0.0000 5.1816 0.0000", "-0.8647 0.0000 5.2237"], "supercell_matrix": [[-1, 2, -1], [1, 2, 1], [2, -1, -1]], "nearest_image_Å": 12.4, "means_over_directions_in_r²SCAN": {"optical_permittivity": 4.55, "static_permittivity": 17.6, "mean_longitudinal_optical_phonon_meV": 83}, "masses_of_one_band_and_valley_in_HSE06": {"electron": {"density_of_states": 1.6, "harmonic_mean": 1.3}, "hole": {"density_of_states": 3.1, "harmonic_mean": 2.7}}}, "notes_on_the_results": {"notes_with_values_in_HSE06_unless_they_name_another_method": ["In La_Hf–S_O(+1), S has left its site.", "At the other charge's structure La_Hf–S_O(+1) has a lower electronic state than the one whose values are given: by 0.10 eV in DD-r²SCAN (net spin 0 μB) and 0.08 eV in HISS (net spin 0 μB).", "In La_Hf–S_O(0), S has left its site.", "La_Hf–S_O(0) is never the lowest charge (a negative U), by at least 0.35 eV: +1 and -1 are equal at 2.32 eV from the valence band's edge.", "In DD-r²SCAN the range of the electron's barrier includes an extension from a point at which two orbitals seem to mix, which tends to be too high."]}, "run_times": ["HSE06 relaxation and search for lower electronic states in our DFT code, 3 runs (144 atoms): 32 to 39 s each on one H100.", "HSE06 in our DFT code: both charges' relaxations, the points of both curves, and the searches for lower electronic states (144 atoms): 317 s on one H100.", "HSE06 relaxation of the perfect supercell, and band edges in the primitive cell, in our DFT code (144 atoms): 19 s on one H200.", "HSE06 electron–phonon couplings with the band edges in our DFT code (144 atoms): 160 s on one H100.", "DD-r²SCAN in our DFT code: both charges' relaxations, the points of both curves, and the searches for lower electronic states (144 atoms): 357 s on one H100.", "DD-r²SCAN relaxation of the perfect supercell, and band edges in the primitive cell, in our DFT code (144 atoms): 17 s on one H200.", "HISS in our DFT code: both charges' relaxations, the points of both curves, and the searches for lower electronic states (144 atoms): 333 s on one H100.", "HISS relaxation of the perfect supercell, and band edges in the primitive cell, in our DFT code (144 atoms): 49 s on one H200.", "r²SCAN in our DFT code: both charges' relaxations, the points of both curves, and the searches for lower electronic states (144 atoms): 1,351 s on 32 vCPUs (Intel Xeon 6975P-C).", "r²SCAN relaxation of the perfect supercell, and band edges in the primitive cell, in our DFT code (144 atoms): 20 s on 32 vCPUs (AMD EPYC)."]}